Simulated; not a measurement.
{"material": "amorphous SiO₂/largely crystalline HfO₂ with an oxide layer of 50% Ge and 50% Mo", "family": "dipole layers between amorphous silica and largely crystalline hafnia", "design": {"dopant": "Mo", "codopant": "Ge", "share": 50}, "added_cations_1e14_per_cm2": {"Ge": 3.63, "Mo": 3.63}, "method": "Learned potentials made this structure. NEP89 quenched the two films, and PET-MAD relaxed them, and then, with every mass set to 25 u, melted the middle of the stack at 5000 K, held it at 3200 K for 4.5 ps, cooled it to 1400 K in 9 ps and then to 100 K, and relaxed it. r²SCAN at 500 eV (PAW, Γ point, dipole correction) then relaxed it for up to 12 steps, towards 0.12 eV/Å. Atoms tagged 0 stayed where the potentials put them, and those tagged 2 moved as one body. The undoped stacks' and crystalline oxides' values were calculated beforehand in the DFT code, with the same PAW files. A threshold shift is the vacuum step of a blank, which is the same stack with a layer of HfO₂, less this stack's.", "check_against_measurements": "This method missed its check: for six elements, differences between mean shifts were 0.32 V off, where 0.25 was allowed and predicting no change gives 0.44. That supports a large change's direction, and not its size. The other quantities are unchecked. No measured shift was compared for Ge. No measured shift was compared for Mo.", "limits": "There is no silicon channel, gate metal or fixed charge, and the layer was put at the interface by hand. The potentials have no explicit long-range electrostatics. PET-MAD's energies favour large dipoles more than r²SCAN's do, so it probably exaggerates differences between layers. The slab's free faces can set its gap. The melt's height is fixed by an assumed volume for each oxide, which the added thickness mostly repeats.", "note": "This is one small glass. Its step scatters from glass to glass by 0.6 to 1.2 V, depending on the layer, so only the mean of many is a prediction. A state's shares are as the DFT code divides it among the atoms, and another division would give other shares.", "zero_of_the_shifts": "The blank only adds HfO₂ to HfO₂, which should shift nothing, yet its vacuum step lies 0.26 ± 0.05 V from that of the stack with no layer, for an unknown cause. So the zero of these shifts is unsure by about that much, and those from the blank were mostly more negative than the measured ones.", "threshold_shift_of_all_cells_V": {"mean": -0.362, "standard_error": 0.067, "cells": 127, "mean_from_the_stack_with_no_layer": -0.097}, "r2SCAN": {"vacuum_step_hafnia_less_silica_eV": -1.069, "slab_gap_eV": 2.972, "highest_filled_state_shares": {"Si": 0.0, "O": 0.95, "Hf": 0.05, "Ge": 0.0, "Mo": 0.0}, "lowest_empty_state_shares": {"Si": 0.01, "O": 0.38, "Hf": 0.02, "Ge": 0.0, "Mo": 0.59}, "threshold_shift_V": -0.844, "largest_force_left_eV_per_angstrom": 0.099, "dopants": {"Ge": {"effective_coordination_number": 3.96, "oxygen_bond_angstrom": 1.742, "share_of_its_oxygens_on_Si": 0.47, "share_of_its_oxygens_on_Hf": 0.33}, "Mo": {"effective_coordination_number": 3.8, "oxygen_bond_angstrom": 1.767, "share_of_its_oxygens_on_Si": 0.29, "share_of_its_oxygens_on_Hf": 0.29}}, "Si_O_Si_bridges": 42, "oxygens_on_one_Si": 12, "O_O_bonds": 0}, "structure_from_the_learned_potentials": {"cell_angstrom": [10.5, 10.5, 30.0], "elements": "Si Si O O O O Si Si O Si Si Si O O Si O O O O O Si Si Si O Si Si O O Si Si O Si O O O O O Si Si O O O O O O O O O O O Si O Si O O O Si O O O Si O O O O O O O O Si Si O O O O O O O O Hf Hf O Hf Hf O O Hf O O Hf Hf O O O Hf O O O O O O O Hf O O Hf Hf Hf Hf O O Hf Hf O O O Hf Hf O O O O O O Hf O O Hf Hf O O O O Hf O O Hf O O O Hf O Hf O Ge O Mo Ge O Ge O O O O O O O Mo O O O O O Mo O O O O Ge O O Mo", "tags": "0101000101110111110101010110000011101111000110111011010110100001100110101222221122222221122112121212111111122221122122211121221212122111112211111111111111111111111111111111", "positions_angstrom": [[0.085, 1.847, 6.271], [0.911, 7.931, 9.173], [5.733, 1.923, 8.933], [1.14, 2.387, 11.34], [9.48, 2.924, 5.639], [9.494, 8.159, 6.21], [8.336, 3.964, 6.266], [10.03, 8.907, 11.459], [6.788, 7.422, 5.981], [4.352, 3.694, 11.342], [6.997, 1.769, 9.943], [5.106, 0.679, 11.871], [6.843, 3.628, 5.692], [3.421, 7.426, 11.525], [4.555, 8.477, 11.056], [3.362, 4.526, 12.301], [5.817, 8.315, 12.062], [9.711, 8.232, 12.902], [8.656, 5.58, 6.162], [1.59, 0.721, 13.284], [0.212, 9.227, 6.562], [0.565, 3.895, 11.06], [4.4, 2.756, 8.538], [10.5, 4.417, 12.538], [8.275, 7.118, 6.642], [8.776, 7.009, 9.657], [0.909, 8.394, 10.737], [4.267, 8.167, 5.199], [3.259, 9.254, 5.95], [3.869, 7.798, 8.318], [1.657, 8.867, 5.838], [5.261, 3.991, 5.953], [10.045, 5.917, 14.717], [7.98, 5.838, 10.445], [1.556, 7.172, 16.208], [4.216, 2.88, 5.328], [4.154, 10.077, 11.085], [5.967, 9.083, 13.504], [7.189, 4.662, 11.224], [3.736, 3.394, 9.858], [1.594, 2.156, 5.722], [10.28, 0.24, 6.075], [2.362, 7.375, 8.746], [4.888, 8.037, 9.543], [10.244, 10.5, 11.491], [8.092, 7.309, 8.263], [8.41, 1.446, 9.22], [7.397, 3.184, 10.619], [5.576, 4.772, 11.174], [3.715, 9.208, 7.52], [0.648, 5.305, 13.755], [8.804, 8.389, 10.52], [5.203, 6.975, 5.878], [1.696, 4.383, 14.625], [8.313, 3.641, 7.847], [7.537, 9.361, 13.802], [8.6, 8.172, 14.09], [0.012, 2.103, 7.872], [10.316, 6.718, 9.174], [4.516, 6.73, 7.318], [3.172, 1.799, 5.998], [5.078, 5.465, 5.253], [3.427, 1.845, 7.61], [1.54, 5.115, 10.574], [9.945, 3.676, 9.918], [3.462, 0.288, 5.442], [4.916, 3.97, 7.565], [5.25, 0.028, 13.352], [6.548, 0.711, 11.082], [9.313, 2.744, 8.74], [0.428, 1.24, 12.269], [0.502, 9.185, 8.18], [1.266, 4.069, 17.451], [4.375, 4.26, 22.988], [1.898, 2.504, 24.746], [4.707, 6.009, 24.8], [9.957, 2.502, 24.8], [1.898, 6.007, 24.746], [3.506, 4.353, 19.22], [9.474, 6.188, 19.425], [3.264, 9.506, 23.273], [7.147, 9.508, 24.744], [5.852, 7.755, 24.374], [0.601, 4.252, 24.375], [4.375, 0.757, 22.989], [1.847, 7.757, 22.787], [0.6, 7.753, 24.374], [3.182, 2.529, 21.172], [9.705, 6.319, 17.514], [0.603, 0.752, 24.376], [8.515, 9.505, 23.272], [0.114, 8.012, 20.069], [3.096, 6.085, 21.219], [9.627, 0.754, 22.988], [4.435, 2.529, 19.45], [7.097, 7.753, 22.787], [5.377, 5.194, 14.365], [1.898, 9.505, 24.746], [8.092, 7.816, 19.2], [7.149, 6.008, 24.747], [4.424, 6.691, 16.573], [3.92, 4.02, 16.696], [7.13, 4.13, 20.571], [5.05, 1.366, 16.029], [5.8, 2.425, 20.922], [2.045, 7.673, 20.511], [2.072, 4.347, 20.672], [3.264, 6.009, 23.273], [5.85, 0.755, 24.375], [4.706, 9.506, 24.8], [7.145, 2.505, 24.744], [3.124, 8.209, 16.817], [9.384, 9.451, 19.46], [9.958, 6.003, 24.798], [1.847, 4.256, 22.79], [3.039, 1.192, 18.97], [8.514, 2.503, 23.274], [8.515, 6.004, 23.272], [4.704, 2.509, 24.801], [8.217, 9.497, 21.219], [9.373, 8.331, 15.492], [5.776, 6.225, 19.867], [9.625, 4.251, 22.989], [8.312, 2.492, 21.126], [3.264, 2.508, 23.272], [7.097, 0.755, 22.788], [0.781, 5.692, 20.102], [5.85, 4.257, 24.376], [9.587, 2.281, 19.426], [7.095, 4.257, 22.79], [0.809, 2.817, 20.273], [1.847, 0.758, 22.788], [9.626, 7.754, 22.986], [6.769, 7.796, 20.701], [2.705, 9.516, 21.086], [9.788, 1.941, 17.492], [6.812, 0.611, 20.693], [6.022, 3.822, 18.806], [4.376, 7.758, 22.986], [9.957, 9.503, 24.799], [1.97, 0.87, 20.581], [0.13, 0.436, 20.06], [4.996, 5.439, 18.205], [5.729, 9.451, 20.543], [1.487, 0.432, 15.009], [10.021, 9.616, 17.602], [6.011, 6.437, 15.282], [10.351, 6.998, 16.095], [8.2, 0.675, 19.243], [2.534, 5.983, 11.765], [5.007, 9.33, 17.143], [6.625, 5.712, 16.802], [8.927, 3.504, 15.214], [7.559, 6.89, 14.309], [4.609, 2.218, 11.966], [2.462, 9.716, 15.67], [10.244, 0.45, 15.154], [8.358, 3.068, 13.687], [5.748, 1.061, 18.711], [1.53, 6.474, 13.086], [2.885, 7.796, 18.721], [5.284, 8.172, 14.664], [9.616, 1.941, 12.918], [5.897, 0.345, 17.047], [8.752, 4.223, 19.312], [7.754, 4.589, 12.738], [2.133, 1.87, 15.853], [7.639, 0.236, 16.451], [9.411, 0.454, 16.692], [6.986, 2.131, 13.955], [8.152, 5.975, 21.128], [2.286, 3.628, 16.19]]}, "structure_after_r2SCAN": {"cell_angstrom": [10.5, 10.5, 30.0], "elements": "Si Si O O O O Si Si O Si Si Si O O Si O O O O O Si Si Si O Si Si O O Si Si O Si O O O O O Si Si O O O O O O O O O O O Si O Si O O O Si O O O Si O O O O O O O O Si Si O O O O O O O O Hf Hf O Hf Hf O O Hf O O Hf Hf O O O Hf O O O O O O O Hf O O Hf Hf Hf Hf O O Hf Hf O O O Hf Hf O O O O O O Hf O O Hf Hf O O O O Hf O O Hf O O O Hf O Hf O Ge O Mo Ge O Ge O O O O O O O Mo O O O O O Mo O O O O Ge O O Mo", "tags": "0101000101110111110101010110000011101111000110111011010110100001100110101222221122222221122112121212111111122221122122211121221212122111112211111111111111111111111111111111", "positions_angstrom": [[0.085, 1.847, 6.271], [0.91, 7.933, 9.183], [5.733, 1.923, 8.933], [1.001, 2.333, 11.475], [9.48, 2.924, 5.639], [9.494, 8.159, 6.21], [8.336, 3.964, 6.266], [10.014, 8.826, 11.533], [6.788, 7.422, 5.981], [4.333, 3.644, 11.329], [6.99, 1.751, 9.956], [5.127, 0.625, 11.878], [6.843, 3.628, 5.692], [3.38, 7.348, 11.56], [4.531, 8.402, 11.126], [3.383, 4.447, 12.352], [5.775, 8.232, 12.165], [9.699, 8.025, 12.918], [8.656, 5.58, 6.162], [1.405, 0.844, 13.555], [0.212, 9.227, 6.562], [0.482, 3.856, 11.17], [4.4, 2.756, 8.538], [10.439, 4.402, 12.661], [8.275, 7.118, 6.642], [8.773, 6.988, 9.656], [0.89, 8.4, 10.748], [4.267, 8.167, 5.199], [3.259, 9.254, 5.95], [3.869, 7.798, 8.318], [1.657, 8.867, 5.838], [5.261, 3.991, 5.953], [10.084, 5.832, 14.928], [7.962, 5.788, 10.389], [1.595, 7.087, 16.431], [4.216, 2.88, 5.328], [4.14, 10.002, 11.173], [6.031, 9.069, 13.561], [7.147, 4.656, 11.208], [3.695, 3.369, 9.849], [1.594, 2.156, 5.722], [10.28, 0.24, 6.075], [2.362, 7.375, 8.746], [4.848, 8.011, 9.588], [10.19, 10.41, 11.731], [8.092, 7.309, 8.263], [8.403, 1.456, 9.224], [7.377, 3.13, 10.723], [5.536, 4.743, 11.109], [3.715, 9.208, 7.52], [0.638, 5.239, 13.893], [8.797, 8.345, 10.555], [5.203, 6.975, 5.878], [1.671, 4.269, 14.731], [8.313, 3.641, 7.847], [7.621, 9.296, 13.81], [8.676, 8.121, 14.19], [0.012, 2.103, 7.872], [10.32, 6.71, 9.185], [4.516, 6.73, 7.318], [3.172, 1.799, 5.998], [5.078, 5.465, 5.253], [3.427, 1.845, 7.61], [1.482, 5.063, 10.706], [9.922, 3.649, 9.958], [3.462, 0.288, 5.442], [4.916, 3.97, 7.565], [5.347, 0.022, 13.367], [6.54, 0.639, 11.042], [9.313, 2.744, 8.74], [0.272, 1.236, 12.454], [0.502, 9.185, 8.18], [1.116, 4.226, 17.569], [4.212, 4.528, 23.26], [1.735, 2.773, 25.018], [4.544, 6.278, 25.071], [9.794, 2.77, 25.072], [1.736, 6.275, 25.018], [3.365, 4.609, 19.476], [9.339, 6.451, 19.624], [3.101, 9.774, 23.544], [6.984, 9.776, 25.016], [5.689, 8.024, 24.646], [0.438, 4.52, 24.647], [4.212, 1.026, 23.261], [1.684, 8.025, 23.059], [0.437, 8.021, 24.646], [3.046, 2.804, 21.44], [9.624, 6.563, 17.708], [0.44, 1.021, 24.647], [8.352, 9.774, 23.544], [-0.048, 8.265, 20.321], [2.928, 6.357, 21.488], [9.464, 1.022, 23.26], [4.299, 2.792, 19.73], [6.934, 8.021, 23.059], [5.312, 5.354, 14.607], [1.735, 9.773, 25.018], [7.95, 8.065, 19.443], [6.986, 6.276, 25.019], [4.399, 6.935, 16.818], [3.799, 4.181, 16.959], [7.029, 4.369, 20.849], [4.856, 1.682, 16.215], [5.669, 2.664, 21.198], [1.882, 7.944, 20.768], [1.931, 4.621, 20.926], [3.101, 6.277, 23.545], [5.687, 1.024, 24.647], [4.543, 9.774, 25.071], [6.982, 2.773, 25.016], [2.995, 8.364, 17.052], [9.227, 9.713, 19.703], [9.795, 6.272, 25.069], [1.684, 4.524, 23.061], [2.908, 1.452, 19.257], [8.351, 2.771, 23.546], [8.352, 6.272, 23.544], [4.541, 2.777, 25.073], [8.078, 9.763, 21.475], [9.591, 8.383, 15.493], [5.571, 6.588, 20.052], [9.462, 4.52, 23.261], [8.193, 2.746, 21.394], [3.102, 2.776, 23.544], [6.934, 1.023, 23.06], [0.648, 5.947, 20.298], [5.686, 4.525, 24.648], [9.457, 2.536, 19.676], [6.932, 4.525, 23.062], [0.673, 3.073, 20.544], [1.684, 1.026, 23.06], [9.463, 8.023, 23.257], [6.633, 8.051, 20.948], [2.544, 9.778, 21.356], [9.604, 2.209, 17.738], [6.671, 0.861, 20.965], [5.902, 4.095, 19.127], [4.213, 8.026, 23.258], [9.794, 9.771, 25.071], [1.822, 1.139, 20.849], [0.012, 0.691, 20.232], [4.872, 5.677, 18.444], [5.593, 9.718, 20.796], [1.269, 0.567, 15.276], [9.694, 9.85, 17.797], [6.008, 6.563, 15.526], [10.389, 6.996, 16.241], [8.043, 0.951, 19.506], [2.521, 5.9, 11.88], [4.796, 9.624, 17.266], [6.53, 5.836, 17.079], [8.612, 3.527, 15.278], [7.624, 6.898, 14.614], [4.608, 2.158, 11.918], [2.164, 9.764, 15.893], [10.036, 0.721, 15.402], [8.159, 3.126, 13.707], [5.588, 1.331, 18.901], [1.567, 6.387, 13.239], [2.682, 8.076, 18.95], [5.384, 8.279, 14.824], [9.413, 1.947, 12.987], [5.69, 0.64, 17.226], [8.636, 4.481, 19.58], [7.678, 4.688, 12.74], [2.008, 1.911, 16.204], [7.427, 0.535, 16.61], [9.18, 0.745, 16.922], [6.726, 2.265, 13.874], [7.99, 6.238, 21.373], [2.202, 3.699, 16.4]]}, "run_times": ["melt and quench of 2 cells with the learned potential PET-MAD, 64 runs (172 atoms): 2,213 to 8,244 s each on 4 vCPUs (AMD EPYC, Intel Xeon).", "r²SCAN relaxation, 128 runs (172 atoms): 115 to 1,035 s each on 16 vCPUs (AMD EPYC, Intel Xeon).", "HSE06 single point, 4 runs (172 atoms): 483 to 725 s each on 16 vCPUs (AMD EPYC, Intel Xeon)."]}